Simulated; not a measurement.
{"formula": "AgCu2SiF8", "space_group": "P-1", "property": "relaxed structure and formation energy", "method": {"name": "r²SCAN", "program": "dft", "known_error": "On oxides and halides in our tests, it missed measured formation enthalpies by 0.07 eV per atom and volumes by 1% on average. Its competing phases and elements may have used any of our builds. Put on one zero, their energies agreed within 0.13 meV per atom in nine of ten, but about one magnetic run in fifty ended in another state."}, "notes": ["The hull is built from a list of measured and predicted phases of these elements, in the same method. Most of those were relaxed by a learned potential and then loosely by DFT, which in a few left the potential's cell as it was.", "In our tests the cohesive energies of 22 transition metals missed by 0.4 eV per atom on average, and a compound carries its elements' errors in proportion.", "A label such as F1 counts that element's sites, in the structure's order.", "The formation energy is relative to fcc Ag, fcc Cu, diamond Si and F₂ molecules.", "Our list of phases has no other structure of this formula, so none was compared.", "r²SCAN can choose the wrong magnetic order, or give one to a crystal that really has none."], "caution": "Some of these results are doubtful; see the notes after them.", "values": {"formation_energy_eV_per_atom": -2.247, "energy_above_hull_meV_per_atom": 78, "cohesive_energy_eV_per_atom": 4.11, "band_gap_eV": 0.14, "gap_is_direct": false, "least_direct_gap_eV": 0.17, "density_g_per_cm3": 4.68, "volume_Å3_per_atom": 12.28, "magnetic_order": "ferromagnetic", "kind_of_order_is_decided_in_this_method": false, "net_moment_μB_per_formula_unit": 1.0, "dimensions_of_bonding": 3, "is_polar": false, "nearest_neighbours_Å": {"Si–F": 1.69, "Cu–F": 1.97, "Ag–F": 2.39}, "neighbours": {"Ag": "8 F (4 at 2.39 to 2.47 and 4 at 2.82 to 2.95 Å) and 2 Cu at 2.96 Å [2 more F at 3.50 Å]", "Cu": "5 F (4 at 1.97 to 2.04 and 1 at 2.32 Å) and 1 Ag at 2.96 Å", "Si": "6 F (4 at 1.69 and 2 at 1.70 Å) [SiF₆ octahedron]", "F1": "1 Si at 1.69 Å, 1 Cu at 2.32 Å and 1 Ag at 2.47 Å", "F2": "1 Si at 1.70 Å, 1 Cu at 2.04 Å (Si–F–Cu 145°) and 1 Ag at 2.82 Å", "F3": "1 Si at 1.69 Å and 1 Cu at 1.99 Å (Si–F–Cu 131°)", "F4": "2 Cu at 1.97 and 2.00 Å (102° apart) and 1 Ag at 2.39 Å"}, "shortest_distances_of_other_pairs_Å": {"Cu–Cu": 3.08, "Cu–Si": 3.35, "Ag–Si": 3.54}, "lowest_mixture_of_other_formulas": [{"formula": "CuF2", "space_group": "P2_1/c", "share_of_atoms": 0.5, "formation_energy_eV_per_atom": -1.833, "structure_is_from": "the Materials Project"}, {"formula": "SiF4", "space_group": "I-43m", "share_of_atoms": 0.417, "formation_energy_eV_per_atom": -3.381, "structure_is_from": "the Materials Project"}, {"formula": "Ag", "share_of_atoms": 0.083}], "energy_above_that_mixture_meV_per_atom": 78}, "structure": {"cell": {"a": 4.478, "b": 4.899, "c": 7.087, "alpha": 76.35, "beta": 81.3, "gamma": 78.99}, "sites": [["Ag", "1a", 0, 0, 0], ["Cu", "2i", 0.3841, 0.4982, 0.2165], ["Si", "1b", 0, 0, 0.5], ["F", "2i", 0.185, 0.8284, 0.6957], ["F", "2i", 0.272, 0.8336, 0.3512], ["F", "2i", 0.2031, 0.2689, 0.4623], ["F", "2i", 0.3623, 0.2987, 1.0042]], "relaxed_in": "r²SCAN", "before_relaxation": {"source": "a calculated one from the Alexandria database", "space_group": "P-1", "cell": {"a": 4.767, "b": 4.912, "c": 7.037, "alpha": 79.88, "beta": 82.66, "gamma": 85.09}, "sites": [["Ag", "1a", 0, 0, 0], ["Cu", "2i", 0.4353, 0.4672, 0.2282], ["Si", "1b", 0, 0, 0.5], ["F", "2i", 0.1748, 0.813, 0.6828], ["F", "2i", 0.2117, 0.8376, 0.3323], ["F", "2i", 0.238, 0.2563, 0.4684], ["F", "2i", 0.3418, 0.3108, 0.9851]]}}, "notes_on_the_results": {"notes": ["DFT reaches this structure both by itself and after a learned potential has taken the relaxation's first steps. No distortion of lower symmetry was looked for, except any that an order of spins or orbitals brings, so the crystal may be unstable against one.", "Through its 8 F, Ag shares edges with 2 Ag, 4 Cu and 2 Si, and corners with 4 Cu. Through its 5 F, Cu shares edges with 2 Ag and 1 Cu, and corners with 2 Ag and 3 Si. Through its 6 F, Si shares edges with 2 Ag, and corners with 6 Cu.", "The magnetic order is undecided, since the lowest states are too close to rank with confidence.", "The band gap is indirect, from the zone-boundary point k = (0.5, 0, 0) to a point near k = (0.27, 0.29, −0.26). Both edges of the gap belong to the minority spin. The least direct gap within one spin lies at a point near k = (0.29, 0.23, −0.21). Here k is in the reciprocal axes of the conventional cell.", "Without a U, the gap in r²SCAN of a compound with moments on an open d shell can be several times too narrow."]}, "run_times": {"relaxation_and_ground_state": ["The learned potential PET-MAD, first guess at the structure, which DFT may not use (12 atoms): 21 s on 4 vCPUs (AMD EPYC).", "r²SCAN single point, 3 runs (12 atoms): from 11 s (120 k-points, light settings) to 15 s (64 k-points, spin-polarised) on 4 vCPUs (AMD EPYC), summing to 41 s.", "r²SCAN single point, 33 runs (spin-polarised): from 8 s (12 atoms, 120 k-points, light settings) to 39 s (48 atoms, 40 k-points, light settings) on 16 vCPUs (AMD EPYC), summing to 8.3 min.", "r²SCAN relaxation, 5 runs (spin-polarised): from 12 s (12 atoms, 75 k-points, 2 steps) to 79 s (24 atoms, 126 k-points, 9 steps) on 16 vCPUs (AMD EPYC), summing to 2.4 min.", "r²SCAN single point with band energies, 2 runs (12 atoms, 288 k-points, spin-polarised): 20 s (bands at 68 k-points) and 25 s (bands at 432 k-points) on 16 vCPUs (AMD EPYC).", "Together these used 3.1 vCPU-hours."]}}